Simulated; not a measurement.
{"formula": "Sr2CoSnO6", "space_group": "P4/mmm", "property": "band gap", "method": {"name": "HSE06, without phonons or spin–orbit coupling", "program": "dft", "known_error": "In our tests HSE06 left no gap in two magnets that are measured to have one of about 1 eV or more."}, "notes": ["The calculation keeps the crystal's symmetry, so it could miss a gap that needs orbitals or charges to order, or atoms to pair.", "The remaining notes are on the crystal's structure and ground state.", "r²SCAN+U can choose the wrong magnetic order, or give one to a crystal that really has none."], "caution": "The crystal's structure or ground state is in some doubt; see the notes after the results.", "structure": {"cell": {"a": 3.998, "c": 7.757}, "sites": [["Sr", "2g", 0, 0, 0.2279], ["Co", "1c", 0.5, 0.5, 0], ["Sn", "1d", 0.5, 0.5, 0.5], ["O", "2e", 0, 0.5, 0.5], ["O", "2f", 0, 0.5, 0], ["O", "2h", 0.5, 0.5, 0.2344]], "relaxed_in": "r²SCAN+U (U = 2.3 eV on Co)", "starting_structure": "a calculated one from the Alexandria database"}, "values": {"band_gap_eV": 0.0, "sizes_of_the_largest_moments_within_atomic_spheres_μB": {"Co": 2.59, "O": 0.32}}, "ground_state": {"method": "r²SCAN+U", "program": "dft", "energy_above_hull_meV_per_atom": 74, "band_gap_eV": 0.0, "band_gap_with_spin_orbit_eV": 0.0, "magnetic_order": "antiferromagnetic"}, "notes_on_the_results": {"notes": ["The remaining notes are on the crystal's structure and ground state.", "In its magnetic order, a distortion shifts atoms by up to 0.01 Å, which is averaged out in the structure that is given.", "The crystal comes out as a metal with its U, which suits insulators: a U favours moments, and an order of charges or orbitals that would open a gap can be missed."]}, "run_times": {"this_property": ["HSE06 single point with band energies, 2 runs (40 atoms, 32 k-points, bands at 7 k-points, spin-polarised): 96 s to 1.7 min each on 32 vCPUs (AMD EPYC).", "PBEsol+U single point, 6 runs (40 atoms, 6 k-points, spin-polarised): 14 to 26 s each on 4 vCPUs, summing to 1.9 min.", "PBEsol+U search for the lowest filling of the orbitals (40 atoms, 6 k-points, spin-polarised, light settings): 3.2 min on 4 vCPUs (AMD EPYC).", "Together these used 2.1 vCPU-hours."]}}